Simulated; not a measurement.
{"formula": "BaHfSb2", "space_group": "R-3m", "property": "relaxed structure and formation energy", "method": {"name": "r²SCAN+rVV10", "program": "dft"}, "notes": ["A learned potential took the relaxation's first steps, and DFT finished it. No distortion of lower symmetry was looked for, except any that an order of spins or orbitals brings, so the crystal may be unstable against one.", "The values with spin–orbit coupling rest on a further run, with no atom moved. All the others leave it out.", "The hull is built from a list of measured and predicted phases of these elements, in the same method. Most of those were relaxed by a learned potential and then loosely by DFT, which in a few left the potential's cell as it was.", "In our tests the cohesive energies of 22 transition metals missed by 0.4 eV per atom on average, and a compound carries its elements' errors in proportion.", "The states at the Fermi level are averaged over about 0.1 eV.", "The formation energy is relative to bcc Ba, hcp Hf and rhombohedral Sb.", "Our list of phases has no other structure of this formula, so none was compared."], "values": {"formation_energy_eV_per_atom": -0.929, "energy_above_hull_meV_per_atom": 8, "cohesive_energy_eV_per_atom": 4.55, "band_gap_eV": 0.0, "states_at_fermi_level_per_eV_per_atom": 0.17, "unenhanced_sommerfeld_coefficient_mJ_per_K2_per_mol_of_atoms": 0.41, "density_g_per_cm3": 7.3, "volume_Å3_per_atom": 31.82, "magnetic_order": "none", "formation_energy_with_spin_orbit_eV_per_atom": -0.934, "band_gap_with_spin_orbit_eV": 0.0, "states_at_fermi_level_with_spin_orbit_per_eV_per_atom": 0.18, "dimensions_of_bonding": 3, "is_polar": false, "nearest_neighbours_Å": {"Hf–Sb": 2.95, "Ba–Sb": 3.43}, "neighbours": {"Ba": "6 Sb at 3.43 Å [octahedron, angles 78 to 102°]", "Hf": "6 Sb at 2.95 Å [octahedron, angles 85 to 95°]", "Sb": "3 Hf at 2.95 Å and 3 Ba at 3.43 Å"}, "lowest_mixture_of_other_formulas": [{"formula": "HfSb", "space_group": "Cmcm", "share_of_atoms": 0.5, "formation_energy_eV_per_atom": -0.651, "structure_is_from": "the Materials Project"}, {"formula": "Ba5Sb4", "space_group": "Cmce", "share_of_atoms": 0.281, "formation_energy_eV_per_atom": -1.316, "structure_is_from": "the Materials Project"}, {"formula": "Ba3Sb4", "space_group": "Fdd2", "share_of_atoms": 0.219, "formation_energy_eV_per_atom": -1.104, "structure_is_by_analogy": true}], "energy_above_that_mixture_meV_per_atom": 8}, "structure": {"cell": {"a": 4.338, "c": 23.423}, "sites": [["Ba", "3a", 0, 0, 0], ["Hf", "3b", 0, 0, 0.5], ["Sb", "6c", 0, 0, 0.2333]], "relaxed_in": "r²SCAN+rVV10", "before_relaxation": {"source": "a calculated one from the Alexandria database", "space_group": "R-3m", "cell": {"a": 4.371, "c": 23.585}, "sites": [["Ba", "3a", 0, 0, 0], ["Hf", "3b", 0, 0, 0.5], ["Sb", "6c", 0, 0, 0.2329]]}}, "notes_on_the_results": {"notes": ["The relaxed crystal is itself among the listed phases, one built by analogy with a form of SrHfSb₂.", "No moments survive from a start with parallel spins.", "Its electrons could fill whole bands, but these overlap the next by at least 0.94 eV."], "on_the_method": {"known_error": "On compounds with a large volume per atom in our tests, it missed measured formation enthalpies by 0.06 eV per atom and volumes by 1.7% on average. Its competing phases and elements may have used any of our builds. Put on one zero, their energies agreed within 0.13 meV per atom in nine of ten, but about one magnetic run in fifty ended in another state."}}, "run_times": {"relaxation_and_ground_state": ["The learned potential PET-MAD, first guess at the structure, which DFT may not use (4 atoms): 13 s on 4 vCPUs (AMD EPYC).", "r²SCAN+rVV10 single point, 3 runs (4 atoms): from 6 s (81 k-points, spin-polarised) to 8 s (256 k-points, spin-polarised, light settings) on 4 vCPUs (AMD EPYC), summing to 21 s.", "r²SCAN+rVV10 relaxation (4 atoms, 338 k-points, 4 steps): 12 s on 4 vCPUs (AMD EPYC).", "r²SCAN+rVV10 relaxation (4 atoms, 2,025 k-points, 4 steps): 12 s on 16 vCPUs (AMD EPYC).", "r²SCAN+rVV10 single point with band energies (4 atoms, 392 k-points, bands at 180 k-points): 19 s on 4 vCPUs (AMD EPYC).", "r²SCAN+rVV10 single point with density of states (4 atoms, 1,323 k-points): 10 s on 16 vCPUs (AMD EPYC).", "r²SCAN+rVV10+SOC single point with density of states (4 atoms, 1,323 k-points): 22 s on 16 vCPUs (AMD EPYC).", "Together these used 16 vCPU-minutes."]}}